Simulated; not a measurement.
{"formula": "NiCu3", "space_group": "P-6m2", "property": "relaxed structure and formation energy", "method": {"name": "r²SCAN", "program": "dft", "known_error": "On magnetic metals in our tests, it missed measured formation enthalpies by 0.08 eV per atom and volumes by 2% on average. Its competing phases and elements may have used one too. Put on one zero, their energies agreed within 0.13 meV per atom in nine of ten, but about one magnetic run in fifty ended in another state."}, "notes": ["A learned potential took the relaxation's first steps, and DFT finished it. No distortion of lower symmetry was looked for, except any that an order of spins or orbitals brings, so the crystal may be unstable against one.", "The hull is built from a list of measured and predicted phases of these elements, in the same method. Most of those were relaxed by a learned potential and then loosely by DFT, which in a few left the potential's cell as it was.", "In our tests the cohesive energies of 22 transition metals missed by 0.4 eV per atom on average, and a compound carries its elements' errors in proportion.", "The states at the Fermi level are averaged over about 0.1 eV.", "A label such as Cu1 counts that element's sites, in the structure's order.", "The formation energy is relative to ferromagnetic fcc Ni and fcc Cu."], "caution": "Some of these results are doubtful; see the notes after them.", "values": {"formation_energy_eV_per_atom": 0.029, "energy_above_hull_meV_per_atom": 29, "cohesive_energy_eV_per_atom": 4.05, "band_gap_eV": 0.0, "states_at_fermi_level_per_eV_per_atom": 0.45, "unenhanced_sommerfeld_coefficient_mJ_per_K2_per_mol_of_atoms": 1.07, "density_g_per_cm3": 9.28, "volume_Å3_per_atom": 11.16, "magnetic_order": "antiferromagnetic", "kind_of_order_is_decided_in_this_method": false, "net_moment_μB_per_formula_unit": 0.0, "dimensions_of_bonding": 3, "is_polar": false, "nearest_neighbours_Å": {"Cu–Cu": 2.5, "Ni–Ni": 2.5}, "neighbours": {"Ni": "6 Ni at 2.50 Å and 6 Cu at 2.50 Å [anticuboctahedron]", "Cu1": "12 Cu (6 at 2.50 and 6 at 2.54 Å) [anticuboctahedron]", "Cu2": "9 Cu (6 at 2.50 and 3 at 2.54 Å) and 3 Ni at 2.50 Å [anticuboctahedron]"}, "lowest_mixture_of_other_formulas": [{"formula": "Cu", "share_of_atoms": 0.75}, {"formula": "Ni", "share_of_atoms": 0.25}], "energy_above_that_mixture_meV_per_atom": 29}, "measured": ["Measured on Cu0.75Ni0.25 (alloy, Fm-3m): band gap 0 eV (metallic, no gap)."], "structure": {"cell": {"a": 2.497, "c": 8.264}, "sites": [["Ni", "1a", 0, 0, 0], ["Cu", "1b", 0, 0, 0.5], ["Cu", "2h", "1/3", "2/3", 0.247]], "relaxed_in": "r²SCAN", "before_relaxation": {"source": "a calculated one from the Alexandria database", "space_group": "P-6m2", "cell": {"a": 2.53, "c": 8.384}, "sites": [["Ni", "1a", 0, 0, 0], ["Cu", "1b", 0, 0, 0.5], ["Cu", "2h", "1/3", "2/3", 0.2464]]}}, "notes_on_the_results": {"notes": ["Another structure of this formula, one built by analogy with a form of PdCu₃, in space group P4/mmm, lies 4 meV per atom below the crystal, which counts as a tie, and has nearly the same volume.", "The magnetic order is undecided, since the lowest states are too close to rank with confidence. DFT often gives a metal weak moments that the real one lacks, so this one's may not be real."]}, "run_times": {"relaxation_and_ground_state": ["The learned potential PET-OMat, first guess at the structure, which DFT may not use (4 atoms): 7 s on 4 vCPUs (Intel Xeon).", "r²SCAN single point, 7 runs: from 7 s (4 atoms, 1,280 k-points, light settings) to 33 s (8 atoms, 640 k-points, spin-polarised, light settings) on 4 vCPUs (AMD EPYC), summing to 1.7 min.", "r²SCAN single point, 2 runs (8 atoms, spin-polarised): 28 s (900 k-points, light settings) and 48 s (2,704 k-points) on 16 vCPUs (AMD EPYC).", "r²SCAN relaxation, 2 runs (4 atoms, 1,125 k-points, spin-polarised): 20 s (6 steps) and 23 s (7 steps) on 4 vCPUs (AMD EPYC).", "r²SCAN relaxation, 2 runs (spin-polarised): 27 s (4 atoms, 5,408 k-points, 7 steps) and 47 s (8 atoms, 2,704 k-points, 4 steps) on 16 vCPUs (AMD EPYC).", "r²SCAN single point with band energies (8 atoms, 2,704 k-points, bands at 216 k-points, spin-polarised): 56 s on 16 vCPUs (AMD EPYC).", "Together these used 65 vCPU-minutes."]}}